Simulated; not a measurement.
{"formula": "Na2SO4", "space_group": "Cmcm", "property": "band gap", "method": {"name": "HSE06, without phonons or spin–orbit coupling, but for the values that name the coupling", "program": "dft"}, "notes": ["Coordinates of k are in the reciprocal axes of the conventional cell."], "structure": {"cell": {"a": 5.599, "b": 8.876, "c": 6.934}, "sites": [["Na", "4a", 0, 0, 0], ["Na", "4c", 0, 0.3112, 0.25], ["S", "4c", 0, 0.65, 0.25], ["O", "8f", 0, 0.2541, 0.5767], ["O", "8g", 0.216, 0.5517, 0.25]], "relaxed_in": "r²SCAN", "starting_structure": "a measured one from the Crystallography Open Database"}, "values": {"band_gap_eV": 7.1, "gap_type": "indirect", "valence_top_at": "zone-boundary point k = (0, 1, 0)", "conduction_bottom_at": "Γ", "least_direct_gap_eV": 7.33, "least_direct_gap_at": "Γ", "band_gap_with_spin_orbit_eV": 7.1}, "ground_state": {"method": "r²SCAN", "program": "dft", "energy_above_hull_meV_per_atom": 0, "band_gap_eV": 5.97, "magnetic_order": "none"}, "notes_on_the_results": {"notes": ["Spin–orbit coupling doesn't change the gap in r²SCAN on this structure, and so is taken not to change HSE06's."], "on_the_method": {"known_error": "In our tests on 19 crystals other than halides to which it gave over 6 eV, HSE06 missed the measured gap, mostly an edge of absorption, by 0.65 eV on average, and was usually too narrow."}}, "run_times": {"this_property": ["HSE06 single point with band energies (14 atoms, 45 k-points, bands at 6 k-points): 15 s on 16 vCPUs (AMD EPYC).", "r²SCAN+SOC single point with band energies (14 atoms, 60 k-points, with a search for the band edges over many further k-points): 11 s on 16 vCPUs (AMD EPYC).", "Together these used 6.9 vCPU-minutes.", "Of these, the runs added for a study of the band edges with spin–orbit coupling (methods run: r²SCAN+SOC) used 2.9 vCPU-minutes.", "A calculation may also rest on runs that weren't added for it."]}}